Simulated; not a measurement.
{"defect": "H in place of O", "place": "1.8 Å from the electrode's outer plane at interface 1", "stack": "monoclinic HfO₂(010) between TiN(001) electrodes", "series": ["H in place of O, in a stack of monoclinic HfO₂(010) between TiN(001) electrodes, by its depth", "Impurities in place of O at interface 1, in a stack of monoclinic HfO₂(010) between TiN(001) electrodes, by the element", "H in place of O at the interface, for monoclinic HfO₂ between electrodes, by the electrode"], "model": "The clean cell has 288 atoms and an area of 107 Å², with sides of 10.6 and 10.7 Å. It repeats the electrode and the oxide with no vacuum, so it's a shorted capacitor with two interfaces, whose outer planes of metal are 21.5 Å apart. The electrode is 5 atomic planes of rock-salt TiN(001). It's strained by +2.5% and −3.0% in the plane, to fit the oxide, which has r²SCAN's lattice. The oxide has its exact formula, with no further oxygen for the electrode. From interface 1 to 2, its planes of 8 cations have 12, 12, 16, 16, 16, 16, 13 and 11 O atoms before, between and after them. The electrode has drawn O outwards, so that the oxide's outer layers are rebuilt and have O vacancies of their own. The learned potential PET-MAD annealed its faces from 2200 K, with springs that kept the electrode whole and the layers from mixing. r²SCAN took the lowest of 3 such stacks, tried 14 local disturbances on it (none of the last round lowered it by over 0.06 eV), and relaxed its atoms and period. It is one model, and a real interface has many structures. ", "method": "Plane-wave PAW DFT, with waves that fade out about a cutoff of 510 eV and end at 561, a shifted 2×2×1 k-mesh and 0.2 eV of Gaussian smearing, extrapolated to none. The meta-GGA r²SCAN relaxed all the atoms. The screened hybrid HSE06, the meta-GGA LAK and the GGA PBEsol are single points on its structures. Each functional's last run had a search for lower electronic states, and a free spin unless a note says otherwise. A hybrid gives the oxide the widest gap of these, and is the least suited to the metal. The learned potential PET-MAD relaxed 14 starts at this site. r²SCAN relaxed 2 of the resulting forms. Before r²SCAN's lowest form was chosen, another learned potential relaxed 64 distortions of the best so far, and r²SCAN relaxed 2 of the new forms that it gave. The lattice is the clean stack's. Every formation energy includes r²SCAN's step to a 4×4×1 mesh, which is −0.03 eV. The oxide's band edges are its bulk's in the same functional, lined up by the potential at its inner atoms. The cell is neutral, so any charge on the defect comes from the electrodes, whose Fermi level sets it. Every value is for this cell's 9.4 × 10¹³ defects per cm², with no correction to a lone defect. Inside the oxide that density favours smaller charges, lowers a positive defect's levels and raises a negative one's. No value has vibrations or temperature.", "known_errors": "Against 10 measured barriers for electrons, in stacks with stoichiometric interfaces, HSE06 was 1.34 eV off on average (42% of their size), mostly too low. That failed our check, as it did no better between like cases than predicting no change. Against 8 measured barriers for electrons, in stacks with oxidised interfaces, HSE06 was 0.80 eV off on average (25% of their size), mostly too low. That failed our check, as it did no better between like cases than predicting no change. A defect's shift of the barrier had the measured sign in 9 of 9 cases in HSE06, as a median over sites, though 7 of those medians were under 0.1 eV. No formation energy or size of a shift was checked. Where this model's barriers differ from a real gate's, a defect inside the oxide can take another charge there, and its energy differs by about its charge times that. In r²SCAN, doubling the cell's area (at one k-point) lowered the formation energies of charged defects inside the oxide by 0.07 to 0.21 eV in HfO₂ (four cases, averaging 3.5% of their mean size) and by 0.4 to 0.5 eV in SiO₂ (three, 23%). It moved two in amorphous Al₂O₃ by −0.1 and +0.7 eV, the second of which had rebuilt the small cell's glass, and two at an interface by up to 0.06 eV. A harder search, from other random starts, agreed within 0.02 eV in 22 of 23 sampled cases, and lowered one O vacancy in a glass by 1.4 eV (23%). Both used only PET-MAD. Further starts from another learned potential lowered 5 of 50 cases by over 0.1 eV, by a median of 0.4 eV (19%) and up to 4.8, and the method says whether this case had those. No search annealed, so a lower form can still be missed, above all in a glass.", "notes": ["The clean oxide has filled states of its own in its gap, 0.6 eV under the Fermi level in r²SCAN."], "conventions": "A formation energy exchanges atoms with H₂ molecules and O₂ molecules. Edges and peaks count from the Fermi level, and the near atoms' places from the defect, with z rising through the oxide from interface 1 to 2. The barrier runs from the Fermi level to the oxide's conduction edge. The bands' shift fades towards a far electrode because the two are shorted. The barrier's shift follows that of the bands back to the nearer interface, and a positive one raises the electrode's effective work function. A peak is one in the density of Kohn–Sham states on the oxide's atoms near the defect, between −5 and +2.8 eV, and isn't a charge transition level. An orbital of both spins that lay wholly on those atoms would count as two states.", "the_site_in_the_clean_stack_in_r²SCAN": [{"atom": "O126", "bonds_angstrom": ["Hf 1.97", "Hf 2.06", "Ti 2.10", "Hf 2.78"], "bader_charge": -1.33}], "formation_energy_eV": {"HSE06": 5.06, "LAK": 5.03, "r²SCAN": 5.15, "PBEsol": 4.81}, "shift_of_that_barrier_eV": {"HSE06": -0.27, "LAK": -0.25, "r²SCAN": -0.24, "PBEsol": -0.22}, "agreement_of_the_functionals": {"formation_energy": "the same sign in all, with a spread of 0.34 eV, or 7% of its mean size", "shift_of_the_barrier": "the same sign in all, with a spread of 0.05 eV, or 20% of its mean size"}, "relaxed_structure": {"r²SCAN": {"bonds_angstrom": {"H289": {"Ti105": 1.92, "Hf134": 1.95, "Hf129": 1.99}}, "new_bonds_between_host_atoms_angstrom": {"Hf134–O137": 2.19}, "largest_move_of_a_host_atom_angstrom": {"within 5 Å": 1.12, "beyond": 0.16}, "near_atoms_angstrom": {"H289": [0.0, 0.0, 0.0], "Ti105": [0.06, 0.23, -1.91], "Hf134": [-1.47, 0.96, 0.84], "Hf129": [1.77, -0.21, 0.89], "O137": [0.44, 1.3, 1.85], "O146": [-2.18, -1.08, 0.45], "O123": [1.3, -2.07, 0.42], "N102": [-0.27, -1.87, -1.79], "N101": [2.09, -0.19, -1.56], "N106": [-1.94, 0.71, -1.63], "O141": [0.08, -1.19, 2.54], "Hf136": [-0.73, -2.51, 1.15], "N98": [0.39, 2.34, -1.8], "O122": [2.54, 1.81, 0.38], "Ti118": [-2.24, -1.44, -1.84], "Ti113": [1.75, -2.32, -1.69], "O127": [-1.74, 2.9, 0.35]}}}, "other_minima_without_the_electronic_search": {"r²SCAN": [{"eV_higher": 0.79, "bonded_to": "one N"}, {"eV_higher": 0.95, "bonded_to": "two Hf and one Ti"}]}, "electrons": {"HSE06": {"oxide_edges_nearest_the_defect_in_the_clean_stack_eV": {"valence": -4.67}, "those_edges_as_the_layer_of_defects_shifts_them_eV": {"valence": -4.87}, "peaks_that_it_adds_in_that_gap": "none found", "bader_electrons_gained_by_the_electrode": 0.49, "bader_charges": {"H289": -0.62, "Ti105": 1.8, "Hf134": 2.66, "Hf129": 2.67}, "their_changes_from_the_clean_stack": {"Ti105": -0.13, "Hf134": -0.04, "Hf129": -0.08}, "spin_on_the_near_atoms_muB": 0.0, "shift_of_the_oxide's_bands_eV_by_distance_from_that_interface": {"5 Å": -0.18, "8 Å": -0.2, "11 Å": -0.14, "14 Å": -0.11, "17 Å": -0.07}}, "LAK": {"oxide_edges_nearest_the_defect_in_the_clean_stack_eV": {"valence": -3.98}, "those_edges_as_the_layer_of_defects_shifts_them_eV": {"valence": -4.16, "conduction": 0.64}, "peaks_that_it_adds_in_that_gap": "none found", "bader_electrons_gained_by_the_electrode": 0.46, "bader_charges": {"Ti105": 1.84, "Hf134": 2.67, "Hf129": 2.67}, "their_changes_from_the_clean_stack": {"Ti105": -0.11, "Hf134": -0.04, "Hf129": -0.08}, "spin_on_the_near_atoms_muB": 0.0, "shift_of_the_oxide's_bands_eV_by_distance_from_that_interface": {"5 Å": -0.17, "8 Å": -0.19, "11 Å": -0.13, "14 Å": -0.1, "17 Å": -0.07}}, "r²SCAN": {"oxide_edges_nearest_the_defect_in_the_clean_stack_eV": {"valence": -3.81}, "those_edges_as_the_layer_of_defects_shifts_them_eV": {"valence": -3.98, "conduction": 0.6}, "peaks_that_it_adds_in_that_gap": "none found", "bader_electrons_gained_by_the_electrode": 0.46, "bader_charges": {"H289": -0.62, "Ti105": 1.77, "Hf134": 2.61, "Hf129": 2.62}, "their_changes_from_the_clean_stack": {"Ti105": -0.12, "Hf134": -0.04, "Hf129": -0.09}, "spin_on_the_near_atoms_muB": 0.0, "shift_of_the_oxide's_bands_eV_by_distance_from_that_interface": {"5 Å": -0.16, "8 Å": -0.19, "11 Å": -0.13, "14 Å": -0.1, "17 Å": -0.06}}, "PBEsol": {"oxide_edges_nearest_the_defect_in_the_clean_stack_eV": {"valence": -3.33}, "those_edges_as_the_layer_of_defects_shifts_them_eV": {"valence": -3.48, "conduction": 0.5}, "peaks_that_it_adds_in_that_gap": "none found", "bader_electrons_gained_by_the_electrode": 0.44, "bader_charges": {"H289": -0.57, "Ti105": 1.66, "Hf134": 2.49, "Hf129": 2.5}, "their_changes_from_the_clean_stack": {"Ti105": -0.12, "Hf134": -0.04, "Hf129": -0.09}, "spin_on_the_near_atoms_muB": 0.0, "shift_of_the_oxide's_bands_eV_by_distance_from_that_interface": {"5 Å": -0.14, "8 Å": -0.17, "11 Å": -0.11, "14 Å": -0.08, "17 Å": -0.05}}}, "run_times": ["search of the defect's forms with the learned potential PET-MAD (288 atoms): 298 s on 16 vCPUs (Intel Xeon).", "relaxation with r²SCAN, 5 runs (288 atoms): 193 to 826 s each on 16 vCPUs (AMD EPYC, Intel Xeon).", "single point with r²SCAN, 4 runs (288 atoms): 371 to 2,045 s each on 32 vCPUs (AMD EPYC).", "relaxations with a learned potential, and not DFT (288 atoms): 17 s on one shared H100.", "single point with HSE06, 2 runs (288 atoms): 215 to 261 s each on one H200.", "single point with LAK, 2 runs (288 atoms): 1,003 to 1,276 s each on 32 vCPUs (AMD EPYC, Intel Xeon).", "single point with PBEsol, 2 runs (288 atoms): 452 to 778 s each on 32 vCPUs (AMD EPYC)."]}